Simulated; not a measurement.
{"formula": "Nd2NiO4", "space_group": "Cmce", "property": "altermagnetism and spin splitting", "method": {"name": "r²SCAN+U (U = 2.4 eV on Ni)", "program": "our DFT code", "known_error": "Its classing of a given order agreed with a second analysis for all 137 antiferromagnets in our tests, and r²SCAN overstated the largest splitting by 40% in the one metal that we set against photoemission (Yang et al., arXiv:2405.12575)."}, "notes": ["These values belong to the calculated collinear order, which may well not be the real one, and another order would have others.", "In the calculated order, spins are opposed in all of the Ni–Ni pairs at 3.89 Å and in none at 5.37 Å. The real crystal's pattern can be another.", "A mean splitting is over a k-mesh with points where symmetry allows no splitting, which in our tests made it typically 5% too low, and can hide most of a small one.", "The class leaves out the moments of the 4f electrons that are held in the core, and so holds only while those have no order of their own.", "The remaining notes are on the crystal's structure and ground state.", "Nd is calculated as trivalent, with its 4f electrons held in the core, so their moment and levels are left out. Its PAW file is pslibrary's, regenerated with an added f projector that was set by agreement with VASP.", "In our tests on oxides of divalent Mn or Ni, the gap in r²SCAN with a U was mostly too narrow, by up to 1.8 eV.", "r²SCAN+U can choose the wrong magnetic order, or give one to a crystal that really has none."], "caution": "Some of these results are doubtful; see the notes after them.", "structure": {"cell": {"a": 5.366, "b": 12.156, "c": 5.627}, "sites": [["Nd", "8f", 0, 0.1364, 0.4831], ["Ni", "4a", 0, 0, 0], ["O", "8e", 0.25, 0.4821, 0.25], ["O", "8f", 0, 0.1786, 0.0654]], "relaxed_in": "r²SCAN+U (U = 2.4 eV on Ni)", "starting_structure": "a measured one from the Crystallography Open Database"}, "values": {"is_altermagnet_without_4f_moments": true, "largest_spin_moment_within_a_sphere_without_4f_moments_μB": 1.61, "wave_type": "d", "mean_splitting_in_the_top_1_eV_of_filled_states_eV": 0.013, "mean_splitting_in_the_bottom_1_eV_of_empty_states_eV": 0.025, "largest_splitting_in_those_filled_states_eV": 0.099, "is_clearly_below_other_sorts_of_order": false, "best_other_order_less_best_altermagnet_meV_per_magnetic_atom": -0.1}, "ground_state": {"method": "r²SCAN+U", "program": "our DFT code", "energy_above_hull_meV_per_atom": 28, "magnetic_order_without_4f_moments": "antiferromagnetic"}, "notes_on_the_results": {"notes": ["It is an altermagnet, of d-wave type. No translation or inversion takes one spin's atoms to the other's, but a twofold rotation does. So the two spins' bands are split, with a sign that changes across two surfaces through Γ. Of the orders that were searched, the best that isn't an altermagnet lies within 0.5 meV per Ni of it, which is too close to rank. That compares the best order of each sort on the structure and k-points of the search's rougher runs, and so leaves out what each gains by relaxing. The two oppose about the same shares of the near pairs of spins, so a list of orders by those shares may show them as one. An order that alternates from cell to cell is no altermagnet. For each of the 5 distinct ways to double the cell, the one that is most like this order was also run, with no atom moved from this order's own relaxed structure. The lowest of those, which alternates across the (010) planes, lies within 0.5 meV per Ni of it, which is too close to rank. The energy that is given for the best other order counts the lowest of the doubled cells too.", "The splittings leave out spin–orbit coupling, and are between each band and the same band of the other spin at its k-point. The largest splitting found in the top 1 eV of the filled states is 0.099 eV, between −1.07 and −0.97 eV from the valence top, at a point near k = (0, 0.5, 0.17). Bands are paired in order of energy, which understates a splitting where they cross. Here k is in the reciprocal axes of the conventional cell."]}, "run_times": {"this_property": ["Our DFT code, r²SCAN+U single point, 6 runs (spin-polarised): from 14 s (14 atoms, 192 k-points) to 40 s (28 atoms, 96 k-points) on 16 vCPUs (AMD EPYC), summing to 2.7 min."]}}